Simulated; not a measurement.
{"formula": "PbSe", "space_group": "Fm-3m", "property": "spin–orbit splittings at the band edges", "method": {"name": "r²SCAN with spin–orbit coupling", "program": "dft", "known_error": "In our tests on 11 semiconductors with no atom heavier than tellurium, r²SCAN's split-off energies were typically 5% under the measured ones (in Carrier and Wei, arXiv:cond-mat/0403409), while its gaps are usually too narrow, and its spin splittings have had only one test against measurement (Sakano et al., arXiv:1205.3005)."}, "notes": ["The bands, and so the gap, were made self-consistent with spin–orbit coupling, with no atom moved.", "The crystal has an inversion, which with time reversal keeps every level twofold, so no band's spins are split.", "The remaining notes are on the crystal's structure and ground state.", "Without spin–orbit coupling, the gap in r²SCAN+rVV10 of a compound of Pb, Bi or Po can be far wider than the real one, as it is in PbTe and Bi₂Te₃.", "With spin–orbit coupling a gap in r²SCAN+rVV10 is usually too narrow, so it needn't be nearer the real one than the gap without."], "caution": "Some of these results are doubtful; see the notes after them.", "values": {"r²SCAN_gap_without_the_coupling_eV": 0.6, "r²SCAN_gap_with_the_coupling_eV": 0.05, "valence_top_at": "L", "conduction_bottom_at": "L", "valence_spin_splitting_meV": 0, "valence_spin_splitting_coefficient_α_eV_Å": 0, "conduction_spin_splitting_meV": 0, "conduction_spin_splitting_coefficient_α_eV_Å": 0}, "measured": ["The measured band gap is 0.145 eV, at 4.2 K, by magneto-optical Landau-level spectroscopy, on a film, taken here to be of the form with space group Fm-3m (Krizman et al., arXiv:1810.10490, 2018).", "A measured gap includes the effects of vibrations and of spin–orbit coupling, which usually narrow it, and an optical one is lower again by the exciton's binding. Where the gap is indirect, a value that isn't said to be direct or indirect may be the lowest direct gap.", "Measured: band gap 0.27 eV (halite).", "Measured: band gap 0.26 eV (295 K, optical absorption edge).", "Measured: band gap 0.27 eV (powder, diffuse reflectance)."], "structure": {"cell": {"a": 6.14}, "sites": [["Pb", "4a", 0, 0, 0], ["Se", "4b", 0.5, 0.5, 0.5]], "relaxed_in": "r²SCAN+rVV10", "starting_structure": "a calculated one from the Open Quantum Materials Database"}, "ground_state": {"method": "r²SCAN+rVV10", "program": "dft", "energy_above_hull_meV_per_atom": 0, "magnetic_order": "none"}, "notes_on_the_results": {"notes": ["In so narrow a gap the coupling may have inverted the bands, which this calculation doesn't check.", "Without the coupling, neither edge is a threefold level that lies clear of the other bands, so no split-off energy is given.", "The remaining notes are on the crystal's structure and ground state.", "The crystal's relaxation moved far from the starting structure.", "The crystal's relaxation began in space group I4/mmm with 6 atoms in the primitive cell, and ended within 0.03 Å of the higher symmetry of space group Fm-3m.", "An estimate puts this formula's other structure higher. It rests on a stored DFT result in the DFT code's r²SCAN+rVV10."]}, "run_times": {"this_property": ["r²SCAN single point, 2 runs (2 atoms): 5 s (6×6×6 k-mesh) and 5 s (9×9×9 k-mesh) on 4 vCPUs (Intel Xeon).", "r²SCAN single point with band energies, 2 runs (2 atoms, 7×7×7 k-mesh): 3 s (bands at 3 k-points) and 5 s (bands at 73 k-points) on 4 vCPUs (Intel Xeon).", "r²SCAN+SOC single point with band energies (2 atoms, 6×6×6 k-mesh, with a search for the band edges over many further k-points): 7 s on 4 vCPUs (Intel Xeon).", "Together these used 1.7 vCPU-minutes."]}}